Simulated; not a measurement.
{"formula": "YScO3", "space_group": "Pnma", "property": "point defect", "of": {"defect": "Y on Sc's site"}, "method": {"name": "HSE06 supercell at one k-point, with the atoms held where r²SCAN left them after a search in PBEsol, and corrected for its size", "program": "VASP 6.6.1, with our DFT code for the band gap and the permittivities, and pydefect 0.10.1 for the correction", "known_error": "This sort of defect wasn't checked systematically, but donors' levels deeper than 0.1 eV were 0.3 eV from measured ones on average, and anion vacancies' 0.5 eV."}, "notes": ["Charges from +2 to −2 were calculated, in a supercell of 80 atoms whose images lie 10.8 Å apart. There, at one mean-value k-point, away from Γ, VASP relaxed 16 defect structures with PBEsol, and then, with r²SCAN, the best at each charge that the defect held. A relaxation stops, often at its first step in the second functional, once it is predicted to gain under 4 meV more in the first or 8 meV in the second, and that gain is counted. One that runs out of steps may have up to 50 meV left. The size correction (after Kumagai and Oba) uses a static permittivity of 21 to 34 by axis.", "The remaining notes are on the crystal's structure and ground state.", "The gap in r²SCAN is typically 20 to 30% too narrow, by our tests."], "caution": "Some of these results are doubtful; see the notes after them.", "structure": {"cell": {"a": 5.712, "b": 7.911, "c": 5.421}, "sites": [["Y", "4c", 0.0631, 0.25, 0.4803], ["Sc", "4a", 0, 0, 0], ["O", "4c", 0.4433, 0.25, 0.6292], ["O", "8d", 0.1939, 0.5677, 0.691]], "relaxed_in": "r²SCAN", "starting_structure": "a calculated one from the Materials Project"}, "values": {"host_band_gap_eV": 6.33, "stable_charges": null, "transition_levels": [{"charges": "+2/+1", "above_valence_band_eV": null, "below_conduction_band_eV": null}, {"charges": "+1/0", "above_valence_band_eV": null, "below_conduction_band_eV": null}, {"charges": "0/-2", "above_valence_band_eV": null, "below_conduction_band_eV": null}]}, "ground_state": {"method": "r²SCAN", "program": "our DFT code", "energy_above_hull_meV_per_atom": 15, "magnetic_order": "none"}, "notes_on_the_results": {"notes": ["VASP then ran HSE06 on four of the defect's structures and on the perfect cell, with the atoms held. Those are the states that were stable in r²SCAN or might become so, and the hybrid hasn't tested any other charge. The valence-band top is the perfect cell's highest level, moved by r²SCAN's step from its k-point to the true top, and the gap of 6.3 eV is HSE06's by our DFT code.", "The study in r²SCAN has these doubts. At a charge of −2, but for the move of the conduction-band bottom to HSE06's, electrons are bound hardly more deeply than in the perfect crystal, if at all, and may lie on the host. So that charge isn't counted. A hole traps itself beside it by 0.57 eV, and in the perfect crystal by 0.47 eV, so the defect hardly binds it, and the energy and levels at a charge of +1 aren't counted. Whether a charge more negative than 0 is stable isn't known, since that turns on an energy that this method can't give. The hybrid ran only on its structures, so a level beside a charge of +1 and −2 isn't settled here either.", "As the Fermi level rises through the gap, the defect's charge seems to go from +2 to +1, then 0, then −2. (+2/+1) isn't settled, and came out 0.03 eV above the valence-band top and 6.30 eV below the conduction-band bottom. (+1/0) isn't settled, and came out 0.34 eV above the valence-band top and 5.99 eV below the conduction-band bottom. (0/−2) isn't settled: at a charge of −1, its hole might trap itself in so polar a crystal, and no distortion that would trap it was calculated. Whatever that state's energy, the charges 0 and −2 cross 5.89 eV above the valence-band top and 0.44 eV below the conduction-band bottom. The charge of 0 may not be stable at all, since the state at a charge of −1 may lie lower.", "Counting from the valence-band top, the study from r²SCAN's energies, in the same gap, has (+1/0) at 0.57 eV; (0/−2) unsettled at 5.76 eV. That study's energy at a charge of +1 isn't plain r²SCAN's, whose self-interaction tends to spread a carrier. The trapped hole's energy is taken from its orbital, as calculated in the same structure without that carrier. Not all of that study's levels are settled.", "At a charge of 0, it has 6 O at 2.18 to 2.23 Å, where Sc had 6 O at 2.08 to 2.12 Å. At a charge of +1, with one unpaired electron and 86% of the atoms' spin on two O, it has 6 O at 2.17 to 2.26 Å, where Sc had 6 O at 2.08 to 2.12 Å. At a charge of −2, it has 6 O at 2.17 to 2.24 Å, where Sc had 6 O at 2.08 to 2.12 Å, and one O atom has moved 0.8 Å towards the defect's site. At a charge of +2, it has 6 O at 2.10 to 2.26 Å, where Sc had 6 O at 2.08 to 2.12 Å, and 2 O atoms have moved 0.8 to 0.9 Å off their sites.", "At a charge of +2, HSE06 leaves a force of 0.9 eV/Å, net of any in the perfect cell, on an atom, so that state might gain up to some tenths of an eV by relaxing. With self-interaction taken out, the study in r²SCAN traps a hole 0.57 eV from the valence-band top, at a charge of +1. Methods can differ by half an eV or more on such a carrier, even on one structure.", "That near the valence-band top, and at so high a charge, (+2/+1) may not lie in the gap at all, given the error of the correction for the cell's size.", "An electron that might trap itself beside it wasn't sought. This Y has its usual valence at a charge of 0, so at −2 the last electrons may be trapped on the host's atoms beside it. This Y has no valence electron left to give once the defect's charge is 0, so at +2 the further holes are on the host's atoms, some of which may have formed a new bond. Only the nearest neighbours are listed, so longer bonds may be left out.", "HSE06 often makes so wide a gap too narrow, by a few tenths of an eV or, in the widest, by over 2 eV, so levels may lie further from one edge or both than is given, and one just inside the true gap may be missed."]}, "run_times": {"this_property": ["Our DFT code, r²SCAN single point (20 atoms, 36 k-points): 6 s on 4 vCPUs (AMD EPYC).", "Our DFT code, HSE06 single point with band energies (20 atoms, 24 k-points, bands at 1 k-point): 37 s on 16 vCPUs (AMD EPYC).", "Our DFT code, r²SCAN single point with band energies (20 atoms, 90 k-points, bands at 4 k-points): 14 s on 4 vCPUs (AMD EPYC).", "Our DFT code, r²SCAN DFPT Γ-point phonons, permittivity and Born charges with their ground state (20 atoms, 36 k-points, further k-points of its own for the field's response): 38 s on 16 vCPUs (AMD EPYC).", "pydefect, finite-size charge corrections, 24 runs: 2 to 4 s each on 4 vCPUs (AMD EPYC), summing to 58 s.", "Its runs, timed or not, include those on the perfect crystal, and the semilocal search for the defect's structures."]}}